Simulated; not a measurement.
{"formula": "La10Ga5Br4", "space_group": "I4/mcm", "property": "magnetic moments under pressure", "method": {"name": "r²SCAN+rVV10, from cells of slightly less and more volume with the shape and atoms relaxed, at 0 K", "program": "dft", "known_error": "In our tests of r²SCAN on three strongly magnetic metals, the net moment's fall with pressure was within 12% of the measured one in two of them, but three times too small in YFe₂, and in 29 crystals whose d ln m/d ln V was 1 or more, another meta-GGA found no magnetic order in half, and typically differed by a factor of two in the rest."}, "caution": "The crystal's structure or ground state is in some doubt; see the notes after the results.", "structure": {"cell": {"a": 8.185, "c": 32.384}, "sites": [["La", "8f", 0, 0, 0.1545], ["La", "16l", 0.1676, 0.6676, 0.2028], ["La", "16l", 0.1703, 0.6703, 0.0734], ["Ga", "4a", 0, 0, 0.25], ["Ga", "16l", 0.1218, 0.6218, 0.3652], ["Br", "8f", 0, 0, 0.056], ["Br", "8h", 0.3568, 0.8568, 0]], "relaxed_in": "r²SCAN+rVV10", "starting_structure": "a measured one from the Crystallography Open Database"}, "values": {"log_moment_slope_with_log_volume": 3.55, "hydrostatic_bulk_modulus_GPa": 47.0}, "ground_state": {"method": "r²SCAN+rVV10", "program": "dft", "energy_above_hull_meV_per_atom": 0, "magnetic_order": "ferromagnetic", "kind_of_order_is_decided_in_this_method": false}, "notes_on_the_results": {"notes": ["With 2% less and more volume (steps of 0.02 in ln V), and the shape and atoms relaxed, in the same magnetic order, the pressure changes by +0.98 and −0.90 GPa, which is a bulk modulus of 47.0 GPa. Each 1% of volume changes a by 0.32% and c by 0.37%.", "The integral of the spin density's size, which is 0.11 μB per atom, changes by −7.75% when squeezed and by +6.45% when stretched, so d ln m/d ln V is 3.55. The net moment changes by −0.094 and +0.059 μB per formula unit.", "The remaining notes are on the crystal's structure and ground state.", "The magnetic order is undecided, since a rougher run with opposed spins, which are slight within the atomic spheres, ended near or below parallel spins and wasn't followed up. DFT often gives a metal weak moments that the real one lacks, so this one's may not be real."]}, "run_times": {"this_property": ["r²SCAN+rVV10 relaxation in a fixed cell, 5 runs (38 atoms, 100 k-points, spin-polarised): from 3.2 min (1 step) to 10 min (5 steps) on 16 vCPUs (Intel Xeon), summing to 32 min."]}}